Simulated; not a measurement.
{"material": "amorphous Y₀.₉Ta₀.₁O₁.₆ on monolayer MoSe₂", "family": "amorphous insulators on monolayer channels", "design": {"channel": "MoSe2", "host": "Y", "guest": "Ta", "share": 0.1, "nitrogen": 0}, "what": "one periodic stack of amorphous Y₀.₉Ta₀.₁O₁.₆ and monolayer MoSe₂, with two interfaces", "formula": "Mo12Ta4Y40H8O74Se24", "method": "A stack is periodic, with one perfect trigonal prismatic sheet of 12 formula units between the two faces of a film of the insulator. The film was melted and quenched alone by the learned potential PET-MAD, with every mass set to 25 u, and four hydrogens on each face, which extra anions balance (two H₂O in an oxide). Restraints kept it within 21 Å, the anions apart, and each hydrogen on an anion near its face. That potential, with D3's dispersion, laid the sheet on the film and set the stack's height. Then r²SCAN+rVV10 relaxed its atoms for up to about eight steps at Γ, and r²SCAN at one other k-point lined up the sheet and the film's middle by the potentials at their atoms. The insulator's edges are medians over 6 cells of the glass alone, which PET-MAD quenched and r²SCAN relaxed. They are from PBE0 with 1/ε∞ of exact exchange, in one snapshot of PET-MAD's zero-point and 300 K vibrations. The sheet is cut from the 2H crystal, as r²SCAN+rVV10 relaxes that. Its edges are the free sheet's in HSE06, each moved as spin–orbit coupling moves r²SCAN's. The code is our DFT code, but for the crystal, the spin–orbit shifts and the glass's ε∞, which are VASP's.", "check_against_measurements": {"summary": "This method failed its check, against 20 barriers for holes by photoemission on MoS₂ and WS₂ of one or more layers. A change of insulator was 1.31 eV off (root mean square), where 0.5 was allowed and predicting no change gives 1.28. The values were 1.0 eV off, and the worst, one each of TiO₂ and ZnO, 2.5 eV. Three changes of channel on silica were 0.95 eV off, against 0.57. Six conduction edges by internal photoemission were from 0.4 eV too low to 1.4 eV too high. These figures are from before hydrogen was tethered to the anions in the melt. The channel's gap, which the barrier for electrons subtracts, is unchecked, as are the density, the permittivity and the bonds.", "properties": {}}, "caveats": ["The barriers rest on the dipoles of the film's faces, which the potential and the assumed amount of hydrogen set, and the standard errors leave that out. The potential feels no long-range field, and nothing keeps a film unpolarised. So a stack's barriers are for the film's middle, between faces whose own can differ by 2 eV. An insulator that is grown on a sheet may meet it quite differently, and its screening of the sheet's gap isn't included.", "A stack has a gap if r²SCAN gives it over 0.3 eV at its one k-point. The others are averaged in, and the mean is unsound if they are the majority.", "By our own rule, a cell is partly crystallised if its cations' strongest Bragg peak is over half a perfect crystal's. Glassy ones have 0.15 to 0.4 of it, and some lie between.", "The hybrid's gaps of these glasses can miss those of real films by about 2 eV either way. Silica's is 9.9 eV against a measured 8.9 (Afanas'ev and Stesmans, 2000).", "The quick quench leaves defects in some films, such as molecules of water, or silicon with under four anions."], "this_stack": {"electron_barrier_ev": 3.14, "hole_barrier_ev": 0.793, "r2scan_gap_at_one_k_point_ev": 1.39}, "mean_of_all_stacks": {"electron_barrier_ev": 2.909, "hole_barrier_ev": 1.024, "percent_with_a_gap": 100.0}, "partly_crystallised": false, "strongest_bragg_peak_of_the_cations": 0.286, "closest_pair_across_without_hydrogen": {"atoms": "Se–O", "angstrom": 3.02}, "hydrogens_on_no_anion": 0, "oxygens_with_two_or_more_hydrogens": 0, "quench_ps": 14.7, "structure_from_learned_potential": {"lattice_angstrom": [[11.46, 0.0, 0.0], [-5.73, 9.924, 0.0], [0.0, 0.0, 26.112]], "sites_fractional": [["Mo", 0.1538, 0.6693, 0.0672], ["Se", 0.8206, 0.3368, 0.0033], ["Se", 0.8208, 0.3377, 0.1297], ["Mo", 0.3217, 0.0019, 0.0677], ["Se", 0.9878, 0.6693, 0.0035], ["Se", 0.987, 0.6698, 0.1305], ["Mo", 0.1544, 0.1717, 0.0665], ["Se", 0.8222, 0.8364, 0.0025], ["Se", 0.8199, 0.8352, 0.1281], ["Mo", 0.3188, 0.5027, 0.0656], ["Se", 0.9875, 0.1704, 0.0031], ["Se", 0.9862, 0.1699, 0.1294], ["Mo", 0.4873, 0.8364, 0.0663], ["Se", 0.1527, 0.5036, 0.0028], ["Se", 0.154, 0.5023, 0.1302], ["Mo", 0.4865, 0.3365, 0.0664], ["Se", 0.1566, 0.0044, 0.0046], ["Se", 0.1543, 0.0048, 0.1297], ["Mo", 0.6533, 0.6692, 0.0656], ["Se", 0.3203, 0.3361, 0.0026], ["Se", 0.3202, 0.3382, 0.129], ["Mo", 0.8204, 0.0027, 0.0661], ["Se", 0.487, 0.67, 0.0023], ["Se", 0.4856, 0.6684, 0.1284], ["Mo", 0.6552, 0.1695, 0.0667], ["Se", 0.32, 0.8364, 0.0036], ["Se", 0.3217, 0.8351, 0.1305], ["Mo", 0.8212, 0.504, 0.0668], ["Se", 0.4872, 0.1685, 0.0036], ["Se", 0.4891, 0.1711, 0.1299], ["Mo", 0.9879, 0.8353, 0.0666], ["Se", 0.6539, 0.5021, 0.0027], ["Se", 0.6528, 0.5032, 0.1291], ["Mo", 0.9877, 0.3379, 0.0666], ["Se", 0.6543, 0.0032, 0.0028], ["Se", 0.6545, 0.0023, 0.1298], ["O", 0.1383, 0.7239, 0.4282], ["O", 0.5594, 0.884, 0.2923], ["Y", 0.0054, 0.5758, 0.7601], ["O", 0.4599, 0.1084, 0.4464], ["O", 0.1069, 0.3413, 0.4141], ["Y", 0.2875, 0.3003, 0.6995], ["Y", 0.6025, 0.1043, 0.7281], ["O", 0.4232, 0.3253, 0.7694], ["Y", 0.2925, 0.126, 0.4791], ["Y", 0.7194, 0.0313, 0.6022], ["Y", 0.1286, 0.8472, 0.3575], ["O", 0.0338, 0.3258, 0.3127], ["Y", 0.5892, 0.457, 0.5058], ["O", 0.1058, 0.3716, 0.5257], ["Y", 0.6385, 0.1462, 0.49], ["O", 0.6908, 0.7129, 0.6938], ["O", 0.2289, 0.7495, 0.6206], ["Y", 0.4801, 0.2148, 0.6156], ["O", 0.6607, 0.4884, 0.4212], ["O", 0.891, 0.5896, 0.6797], ["O", 0.0287, 0.8388, 0.5511], ["O", 0.4344, 0.3205, 0.2325], ["O", 0.3578, 0.7119, 0.5021], ["O", 0.2618, 0.1714, 0.6277], ["Y", 0.3913, 0.8496, 0.5624], ["O", 0.2388, 0.0741, 0.3322], ["Y", 0.5534, 0.6253, 0.6234], ["O", 0.4834, 0.0862, 0.2741], ["O", 0.1258, 0.1372, 0.5274], ["Y", 0.9455, 0.1757, 0.2533], ["O", 0.1216, 0.302, 0.6457], ["Y", 0.7583, 0.5436, 0.3372], ["O", 0.8849, 0.461, 0.3684], ["Y", 0.3481, 0.6484, 0.7702], ["O", 0.4994, 0.4234, 0.6665], ["O", 0.8864, 0.013, 0.6411], ["O", 0.9784, 0.4696, 0.617], ["O", 0.5727, 0.9369, 0.4753], ["O", 0.3212, 0.4196, 0.3315], ["Y", 0.6093, 0.5116, 0.7432], ["O", 0.7287, 0.3754, 0.5086], ["O", 0.6424, 0.6949, 0.2362], ["O", 0.5406, 0.6498, 0.7859], ["Y", 0.6163, 0.3125, 0.2439], ["O", 0.2047, 0.8953, 0.2402], ["Y", 0.9513, 0.7984, 0.8236], ["Y", 0.9418, 0.1851, 0.6997], ["O", 0.3257, 0.6212, 0.2674], ["O", 0.0836, 0.8066, 0.7597], ["O", 0.3433, 0.5363, 0.6032], ["Y", 0.4421, 0.5148, 0.2633], ["O", 0.3024, 0.494, 0.7167], ["Ta", 0.8103, 0.39, 0.6684], ["O", 0.6506, 0.1467, 0.3646], ["O", 0.8991, 0.798, 0.353], ["O", 0.2693, 0.9065, 0.5062], ["O", 0.8805, 0.8941, 0.7733], ["O", 0.8593, 0.2853, 0.4558], ["O", 0.8248, 0.157, 0.5414], ["O", 0.5993, 0.6053, 0.3256], ["O", 0.5909, 0.3432, 0.322], ["Y", 0.3799, 0.8437, 0.4316], ["Y", 0.2479, 0.3289, 0.5742], ["Y", 0.1614, 0.2186, 0.3557], ["O", 0.025, 0.84, 0.8971], ["O", 0.6857, 0.3386, 0.7237], ["Y", 0.45, 0.1583, 0.3657], ["O", 0.4183, 0.282, 0.5409], ["Y", 0.9773, 0.1669, 0.4809], ["Y", 0.8559, 0.5014, 0.4457], ["O", 0.4296, 0.0615, 0.6794], ["Y", 0.918, 0.378, 0.5429], ["O", 0.0963, 0.1546, 0.741], ["O", 0.1541, 0.5823, 0.82], ["O", 0.1039, 0.9418, 0.4398], ["Y", 0.0184, 0.6826, 0.6031], ["O", 0.894, 0.717, 0.4562], ["O", 0.9621, 0.3946, 0.7141], ["Y", 0.1937, 0.5316, 0.3341], ["O", 0.8406, 0.9246, 0.4908], ["Y", 0.2486, 0.517, 0.4672], ["O", 0.1954, 0.6617, 0.7193], ["Y", 0.9087, 0.7875, 0.7078], ["Ta", 0.0819, 0.7926, 0.486], ["Ta", 0.6414, 0.0731, 0.2999], ["O", 0.13, 0.1787, 0.2655], ["Y", 0.7235, 0.8277, 0.31], ["Y", 0.4744, 0.5002, 0.3925], ["Y", 0.1831, 0.5211, 0.6555], ["O", 0.8576, 0.952, 0.2449], ["O", 0.3401, 0.2618, 0.4124], ["O", 0.7717, 0.5315, 0.2509], ["Y", 0.887, 0.27, 0.3741], ["O", 0.1482, 0.6949, 0.3156], ["O", 0.3551, 0.9225, 0.358], ["O", 0.8239, 0.6113, 0.7811], ["O", 0.7624, 0.0687, 0.7492], ["O", 0.5704, 0.8237, 0.5845], ["O", 0.0091, 0.6049, 0.5177], ["O", 0.7005, 0.3707, 0.6131], ["O", 0.9625, 0.0588, 0.4042], ["O", 0.4807, 0.8678, 0.7437], ["O", 0.7536, 0.1891, 0.6611], ["O", 0.0736, 0.8668, 0.6538], ["O", 0.6916, 0.7862, 0.4108], ["O", 0.4476, 0.529, 0.4749], ["Ta", 0.8763, 0.8706, 0.4263], ["Y", 0.268, 0.1156, 0.2505], ["Y", 0.0581, 0.0123, 0.6005], ["O", 0.5393, 0.0733, 0.5708], ["O", 0.6466, 0.6296, 0.5525], ["Y", 0.2494, 0.8657, 0.6956], ["Y", 0.5988, 0.7652, 0.4983], ["O", 0.8078, 0.0698, 0.319], ["O", 0.7502, 0.2051, 0.25], ["O", 0.3441, 0.6386, 0.3972], ["Y", 0.338, 0.8212, 0.2786], ["Y", 0.6736, 0.8487, 0.7534], ["H", 0.7505, 0.5948, 0.2344], ["H", 0.654, 0.7501, 0.2069], ["H", 0.8776, 0.9061, 0.2186], ["H", 0.1203, 0.8193, 0.2297], ["H", 0.141, 0.5584, 0.8556], ["H", 0.3811, 0.3162, 0.802], ["H", 0.0654, 0.8716, 0.9299], ["H", 0.0453, 0.076, 0.7625]]}, "structure_after_r2scan": {"lattice_angstrom": [[11.46, 0.0, 0.0], [-5.73, 9.924, 0.0], [0.0, 0.0, 26.112]], "sites_fractional": [["Mo", 0.1539, 0.6868, 0.0673], ["Se", 0.8212, 0.3543, 0.0032], ["Se", 0.8205, 0.3546, 0.1307], ["Mo", 0.322, 0.0197, 0.0677], ["Se", 0.9876, 0.6867, 0.0033], ["Se", 0.9869, 0.6864, 0.1312], ["Mo", 0.1551, 0.189, 0.0673], ["Se", 0.8218, 0.8533, 0.0027], ["Se", 0.8194, 0.8515, 0.1292], ["Mo", 0.3199, 0.5202, 0.066], ["Se", 0.9879, 0.1876, 0.0036], ["Se", 0.9866, 0.1871, 0.1306], ["Mo", 0.4881, 0.8538, 0.066], ["Se", 0.1528, 0.5207, 0.003], ["Se", 0.1547, 0.5204, 0.1309], ["Mo", 0.4869, 0.3535, 0.0668], ["Se", 0.1562, 0.0219, 0.0047], ["Se", 0.1545, 0.0216, 0.1308], ["Mo", 0.6534, 0.686, 0.0659], ["Se", 0.3205, 0.3533, 0.0029], ["Se", 0.3216, 0.3562, 0.1306], ["Mo", 0.8204, 0.0194, 0.0666], ["Se", 0.487, 0.6868, 0.0022], ["Se", 0.4865, 0.6865, 0.1295], ["Mo", 0.6554, 0.1865, 0.0667], ["Se", 0.32, 0.8537, 0.0033], ["Se", 0.323, 0.8525, 0.1306], ["Mo", 0.8207, 0.5207, 0.0669], ["Se", 0.4876, 0.186, 0.0036], ["Se", 0.4897, 0.1878, 0.1304], ["Mo", 0.9877, 0.8528, 0.0669], ["Se", 0.6538, 0.5191, 0.0027], ["Se", 0.6529, 0.5202, 0.1302], ["Mo", 0.9874, 0.3546, 0.0671], ["Se", 0.6552, 0.0206, 0.0026], ["Se", 0.654, 0.0189, 0.1306], ["O", 0.1369, 0.7151, 0.4286], ["O", 0.5586, 0.8803, 0.2913], ["Y", 0.0067, 0.5696, 0.759], ["O", 0.4575, 0.0989, 0.4462], ["O", 0.1067, 0.3381, 0.4135], ["Y", 0.2899, 0.2961, 0.6983], ["Y", 0.6047, 0.0993, 0.7274], ["O", 0.4241, 0.3209, 0.7686], ["Y", 0.2915, 0.1187, 0.48], ["Y", 0.7209, 0.0256, 0.6014], ["Y", 0.125, 0.8384, 0.359], ["O", 0.0331, 0.3196, 0.3129], ["Y", 0.5874, 0.4516, 0.5054], ["O", 0.1047, 0.3661, 0.5255], ["Y", 0.6382, 0.1407, 0.4898], ["O", 0.6918, 0.7052, 0.6936], ["O", 0.2301, 0.7441, 0.6207], ["Y", 0.4827, 0.2115, 0.6156], ["O", 0.6589, 0.4845, 0.4208], ["O", 0.8945, 0.5839, 0.6802], ["O", 0.0289, 0.8327, 0.5514], ["O", 0.4323, 0.3149, 0.2297], ["O", 0.3622, 0.7095, 0.5021], ["O", 0.2636, 0.1654, 0.6271], ["Y", 0.392, 0.8461, 0.563], ["O", 0.2343, 0.0649, 0.3325], ["Y", 0.5529, 0.6199, 0.6235], ["O", 0.4814, 0.0822, 0.2734], ["O", 0.1258, 0.1319, 0.5272], ["Y", 0.9428, 0.1694, 0.2547], ["O", 0.1237, 0.2964, 0.6451], ["Y", 0.7554, 0.5415, 0.3385], ["O", 0.8805, 0.4551, 0.3679], ["Y", 0.3504, 0.6438, 0.7694], ["O", 0.5016, 0.4166, 0.6653], ["O", 0.8864, 0.0061, 0.6413], ["O", 0.9809, 0.4644, 0.6172], ["O", 0.5749, 0.9329, 0.4741], ["O", 0.3179, 0.4119, 0.3309], ["Y", 0.6111, 0.5069, 0.7426], ["O", 0.7267, 0.37, 0.5078], ["O", 0.6422, 0.6894, 0.2369], ["O", 0.5431, 0.646, 0.785], ["Y", 0.6149, 0.3094, 0.2457], ["O", 0.2081, 0.8917, 0.2355], ["Y", 0.9528, 0.7936, 0.8226], ["Y", 0.9432, 0.1793, 0.699], ["O", 0.3262, 0.6164, 0.2671], ["O", 0.0851, 0.8016, 0.7596], ["O", 0.344, 0.5303, 0.6023], ["Y", 0.4418, 0.5098, 0.2646], ["O", 0.3095, 0.4928, 0.715], ["Ta", 0.8134, 0.3837, 0.6678], ["O", 0.6482, 0.1451, 0.3637], ["O", 0.8968, 0.7885, 0.3529], ["O", 0.2693, 0.8996, 0.5063], ["O", 0.8826, 0.8881, 0.7728], ["O", 0.8596, 0.2819, 0.4554], ["O", 0.8253, 0.1521, 0.5406], ["O", 0.5959, 0.6011, 0.3269], ["O", 0.5818, 0.3395, 0.3222], ["Y", 0.3806, 0.841, 0.432], ["Y", 0.2492, 0.3241, 0.5732], ["Y", 0.1585, 0.2116, 0.3563], ["O", 0.0091, 0.8426, 0.8994], ["O", 0.6883, 0.332, 0.7231], ["Y", 0.4461, 0.1519, 0.3665], ["O", 0.4184, 0.276, 0.5407], ["Y", 0.9785, 0.1642, 0.481], ["Y", 0.8551, 0.4962, 0.4458], ["O", 0.4331, 0.0551, 0.6781], ["Y", 0.9159, 0.3727, 0.5433], ["O", 0.0999, 0.1512, 0.7403], ["O", 0.1558, 0.5751, 0.819], ["O", 0.1037, 0.9345, 0.44], ["Y", 0.0201, 0.6767, 0.6035], ["O", 0.8935, 0.7117, 0.4566], ["O", 0.9651, 0.3886, 0.7136], ["Y", 0.1924, 0.5257, 0.3343], ["O", 0.8406, 0.9189, 0.4915], ["Y", 0.2451, 0.5147, 0.4674], ["O", 0.1973, 0.6571, 0.719], ["Y", 0.9101, 0.781, 0.707], ["Ta", 0.0817, 0.7863, 0.4865], ["Ta", 0.6388, 0.0687, 0.2996], ["O", 0.1256, 0.1677, 0.2644], ["Y", 0.7209, 0.8226, 0.3129], ["Y", 0.4687, 0.4908, 0.3931], ["Y", 0.1851, 0.5159, 0.655], ["O", 0.854, 0.9449, 0.245], ["O", 0.3381, 0.2539, 0.4126], ["O", 0.7659, 0.5285, 0.2508], ["Y", 0.884, 0.2654, 0.374], ["O", 0.146, 0.6899, 0.3142], ["O", 0.3539, 0.9163, 0.3575], ["O", 0.8257, 0.6065, 0.7809], ["O", 0.764, 0.0631, 0.7486], ["O", 0.5699, 0.8183, 0.5842], ["O", 0.0093, 0.5986, 0.5178], ["O", 0.7055, 0.3658, 0.612], ["O", 0.9647, 0.0534, 0.4045], ["O", 0.4832, 0.8618, 0.7426], ["O", 0.7573, 0.1837, 0.6602], ["O", 0.0756, 0.8615, 0.6536], ["O", 0.6939, 0.7863, 0.4094], ["O", 0.4432, 0.522, 0.4751], ["Ta", 0.8764, 0.8661, 0.4275], ["Y", 0.2681, 0.1093, 0.2518], ["Y", 0.0589, 0.007, 0.6004], ["O", 0.5414, 0.0686, 0.5699], ["O", 0.6437, 0.6237, 0.5523], ["Y", 0.2515, 0.8611, 0.6953], ["Y", 0.5939, 0.7579, 0.4987], ["O", 0.8046, 0.0659, 0.3197], ["O", 0.7481, 0.2006, 0.2494], ["O", 0.3422, 0.6332, 0.3968], ["Y", 0.3366, 0.816, 0.279], ["Y", 0.6758, 0.8434, 0.7521], ["H", 0.7417, 0.5932, 0.2375], ["H", 0.664, 0.7562, 0.2107], ["H", 0.9004, 0.9068, 0.2273], ["H", 0.1196, 0.8134, 0.2323], ["H", 0.1404, 0.5423, 0.8535], ["H", 0.382, 0.3098, 0.8014], ["H", 0.0601, 0.9081, 0.925], ["H", 0.0489, 0.0721, 0.7615]]}, "definitions": "The barrier for holes is the channel's valence edge less the insulator's, and that for electrons is the insulator's conduction edge less the channel's. By our own rule, the glass's valence edge passes over one filled level for every 20 anions, which in oxides usually puts it 0.2 to 0.7 eV under the highest, and with nitrogen can put it further. Its conduction edge passes over up to as many empty levels that are spread over fewer than ten atoms.", "run_times": ["r²SCAN and HSE06 on the channel in our DFT code, 2 runs (3 to 12 atoms): 10 to 58 s each on 16 vCPUs (AMD EPYC).", "melt, quench and vibrations of the glass with PET-MAD, 6 runs (99 atoms): 1,136 to 1,350 s each on 4 vCPUs (AMD EPYC, Intel Xeon).", "r²SCAN relaxation of the glass in our DFT code, 6 runs (99 atoms): 85 to 481 s each on 16 vCPUs (AMD EPYC, Intel Xeon).", "levels of the glass in our DFT code, once with HSE06 and twice with dielectric-dependent PBE0, 6 runs (99 atoms): 173 to 335 s each on 16 vCPUs (AMD EPYC).", "melt and quench of the film with PET-MAD, 16 runs (126 atoms): 772 to 1,404 s each on 4 vCPUs (AMD EPYC, Intel Xeon).", "relaxation of the sheet on the film with PET-MAD and D3, 16 runs (162 atoms): 324 to 1,175 s each on 4 vCPUs (AMD EPYC, Intel Xeon).", "r²SCAN+rVV10 relaxation of the stack in our DFT code, 16 runs (162 atoms): 83 to 150 s each on 16 vCPUs (AMD EPYC)."]}